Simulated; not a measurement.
{"formula": "Pd5Cu", "space_group": "C2/m", "property": "orbital make-up of the electronic states", "method": {"name": "r²SCAN, with Löwdin's projections of the states", "program": "our DFT code", "known_error": "In our tests on 61 crystals, our DFT code and VASP agreed within 0.05 eV on a centre and 1 point on a share nine times in ten, but another choice of orbitals often changes a share by 10 to 60% of itself, and typically moves a centre by 0.1 eV, or by 0.3 for an early metal's d and 0.7 for a metal's p."}, "notes": ["Our DFT code projects the states on free atoms' orbitals, made orthogonal by Löwdin's method, and our own script averages over energy, so counts and shares are approximate.", "A shell's centre is the mean energy of the middle 80% of its filled states, over all its element's atoms, and its marks are the means around their 10% and 90% points. Its count includes its share of the bonds, so a formally empty shell has one too.", "Energies are from the Fermi level, and states are counted down to −12 eV. A shell may have gaps between its marks, so its centre is a mean and needn't be a level. Weight in a distant band can pull a mark far out, and the centre too.", "Densities of states are of both spins, and are converged to about 5%, except beside narrow peaks and in dips. Those at the Fermi level are averaged over about 0.1 eV, so beside a steep edge they take in its tail.", "The rest of the states lies in shells that aren't named, such as most elements' outer s, or in no orbital, as between the atoms. Most metals' empty p shells aren't projected on, so their neighbours' counts and shares take in part of that weight."], "caution": "The crystal's structure or ground state is in some doubt; see the notes after the results.", "structure": {"cell": {"a": 4.734, "b": 8.219, "c": 4.726, "beta": 109.37}, "sites": [["Pd", "2a", 0, 0, 0], ["Pd", "4g", 0, 0.336, 0], ["Pd", "4h", 0, 0.1664, 0.5], ["Cu", "2d", 0, 0.5, 0.5]], "relaxed_in": "r²SCAN", "starting_structure": "a calculated one from the Alexandria database"}, "values": {"filled_shells": {"Pd 4d": {"electrons_per_atom": 9.3, "centre_eV": -2.59, "lower_mark_eV": -4.7, "upper_mark_eV": -0.5}, "Cu 3d": {"electrons_per_atom": 9.8, "centre_eV": -1.92, "lower_mark_eV": -3.5, "upper_mark_eV": -0.7}}, "states_at_the_fermi_level_per_eV_per_atom": 1.17, "mean_states_per_eV_per_atom_in_ranges_from_the_fermi_level": {"−1.5 to 0 eV": 1.91, "−0.3 to 0 eV": 1.59, "0 to 0.3 eV": 0.94, "0 to 1.5 eV": 0.4}, "shares_at_the_fermi_level_percent": {"Pd 4d": 87, "Cu 3d": 5, "the rest": 7}, "states_at_the_fermi_level_per_eV_per_atom_of_its_element": {"Pd 4d": 1.22, "Cu 3d": 0.37}}, "ground_state": {"method": "r²SCAN", "program": "our DFT code", "energy_above_hull_meV_per_atom": 11, "magnetic_order": "ferromagnetic"}, "notes_on_the_results": {"notes": ["Within 1.5 eV of the Fermi level the density of states, per eV and atom and averaged over about 0.1 eV, is highest (2.31) at the lower end of that range. Within 1.5 eV of the Fermi level it is lowest (0.23) at +0.85 eV.", "The remaining notes are on the crystal's structure and ground state.", "Another structure of this formula, one from Alexandria in space group Cmmm, lies 10 meV per atom below the crystal.", "DFT often gives a metal weak moments that the real one lacks, so this one's may not be real."]}, "run_times": {"this_property": ["Our DFT code, r²SCAN single point with density of states, 2 runs (6 atoms, 4,335-point k-mesh for the density of states, spin-polarised): 59 s (648 k-points) and 2.0 min (2,352 k-points) on 16 vCPUs (AMD EPYC)."]}}